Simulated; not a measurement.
{"formula": "AgMgAsO4", "space_group": "I-4", "property": "point defect", "of": {"defect": "Al on Mg's site"}, "method": {"name": "DD-RSH-CAM supercell at one k-point, with the atoms held where r²SCAN left them after a search in PBEsol, and corrected for its size", "program": "VASP 6.6.1, with our DFT code for the band gap and the permittivities, and pydefect 0.10.1 for the correction", "known_error": "Seventeen donors' levels were 0.19 eV from measured ones on average, but the six deeper than 0.1 eV were 0.4 off and the worst 1.7."}, "notes": ["Charges from +1 to −1 were calculated, in a supercell of 56 atoms whose images lie 10.5 Å apart. There, at one mean-value k-point, away from Γ, VASP relaxed eight defect structures with PBEsol, and then, with r²SCAN, the best at each charge that the defect held. A relaxation stops, often at its first step in the second functional, once it is predicted to gain under 4 meV more in the first or 8 meV in the second, and that gain is counted. One that runs out of steps may have up to 50 meV left. The size correction (after Kumagai and Oba) uses a static permittivity of 5.5 to 7.8 by axis.", "Only the nearest neighbours are listed, so longer bonds may be left out.", "In our tests on nine oxides of Zn, Cd or main-group metals, DD-RSH-CAM's gap was always wider than the measured one, by 0.7 eV on average. So this gap may be too wide, and levels may lie nearer one edge or both than is given.", "The remaining notes are on the crystal's structure and ground state.", "r²SCAN puts Cu's and Ag's filled d levels too high, so such a compound's gap is typically 0.8 to 1.5 eV too narrow, and can close."], "caution": "Some of these results are doubtful; see the notes after them.", "values": {"host_band_gap_eV": 6.16, "stable_charges": null, "transition_levels": [{"charges": "+1/-1", "above_valence_band_eV": null, "below_conduction_band_eV": null}]}, "structure": {"cell": {"a": 5.25, "c": 7.857}, "sites": [["Ag", "2a", 0, 0, 0], ["Mg", "2b", 0, 0, 0.5], ["As", "2c", 0, 0.5, 0.25], ["O", "8g", 0.1494, 0.2806, 0.3713]], "relaxed_in": "r²SCAN", "starting_structure": "a calculated one from the Alexandria database"}, "ground_state": {"method": "r²SCAN", "program": "our DFT code", "energy_above_hull_meV_per_atom": 55, "magnetic_order": "none"}, "notes_on_the_results": {"notes": ["VASP then ran DD-RSH-CAM on three of the defect's structures and on the perfect cell, with the atoms held. Those are the states that were stable in r²SCAN or might become so, and the hybrid hasn't tested any other charge. The valence-band top is the perfect cell's highest level, moved by r²SCAN's step from its k-point to the true top, and the gap of 6.2 eV is DD-RSH-CAM's by our DFT code. DD-RSH-CAM's share of exact exchange falls from 100% at short range to 35% at long range, which is the inverse of the crystal's electronic permittivity, and is half way between at 0.4 Å.", "As the Fermi level rises through the gap, the defect's charge seems to go from +1 to −1. (+1/−1) isn't settled: at a charge of 0, the search for a trapped electron found only one that has at most a quarter of its orbital on any one atom, and whose depth this method can't give. Such a carrier can still be a small polaron that one atom shares with its neighbours. By r²SCAN or r²SCAN+rVV10, with the self-interaction taken out, most that we examined had over two thirds of their orbital on seven atoms. Whatever that state's energy, the charges +1 and −1 cross 5.86 eV above the valence-band top and 0.30 eV below the conduction-band bottom, so the donor level is at least that deep. The charge of −1 may not be stable at all, since the state at a charge of 0 may lie lower.", "Counting from the valence-band top, the study from r²SCAN's energies, in HSE06's gap of 3.5 eV, has (+1/0) not settled.", "At a charge of +1, it has 4 O at 1.77 Å, where Mg had 4 O at 1.95 Å. At a charge of −1, it has 4 O at 1.71 to 1.80 Å, where Mg had 4 O at 1.95 Å, and one O atom has moved 0.8 Å away from the defect's site.", "In DD-RSH-CAM some of the charge is in a band at a charge of 0, so that state is left out.", "At a charge of −1, DD-RSH-CAM leaves a force of 1.8 eV/Å, net of any in the perfect cell, on an atom, so that state might gain up to some tenths of an eV by relaxing.", "At a charge of −1 the extra electrons spread widely from each of the search's usual starting structures that settled in PBEsol, whose conduction band lies too low. So two distorted starting structures were relaxed again at a k-point where that band lies 0.73 eV higher. The lowest structure that kept those electrons localised was relaxed in r²SCAN at the usual k-point, and kept them there too.", "These further numbers aren't settled. A state at a charge of 0 isn't counted, since some of the charge is in a band. If it is counted, then by DD-RSH-CAM's own states, at +1, 0 and −1, (+1/0) lies 0.35 eV below the conduction-band bottom, and (0/−1) lies 0.24 eV below the conduction-band bottom. The energy of an electron in a wide orbital depends on the cell. At its one k-point, the perfect crystal's lowest empty level lies 0.56 eV above the conduction-band bottom, and the electron gains up to 0.65 eV by exchange with itself."]}, "run_times": {"this_property": ["Our DFT code, r²SCAN DFPT permittivity and Born charges with their ground state (7 atoms, 5×5×5 k-mesh, further k-points of its own for the field's response): 24 s on 4 vCPUs (AMD EPYC).", "Our DFT code, RPA@r²SCAN dielectric matrix at one q-point with its ground state (7 atoms, 9 k-points, 972 empty bands, 150 eV screening cutoff): 10 s on 16 vCPUs (AMD EPYC).", "Our DFT code, DD-RSH-CAM single point (7 atoms, 5×5×5 k-mesh): 41 s on 16 vCPUs (Intel Xeon).", "Our DFT code, DD-RSH-CAM's screened stand-in single point with band energies (7 atoms, 5×5×5 k-mesh, bands at 1 k-point): 55 s on 16 vCPUs (Intel Xeon).", "Our DFT code, r²SCAN single point (7 atoms, 72 k-points): 6 s on 4 vCPUs (AMD EPYC).", "Our DFT code, HSE06 single point with band energies (7 atoms, 5×5×5 k-mesh, bands at 1 k-point): 24 s on 16 vCPUs (AMD EPYC).", "Our DFT code, r²SCAN single point with band energies (7 atoms, 6×6×6 k-mesh, bands at 4 k-points): 8 s on 4 vCPUs (AMD EPYC).", "Our DFT code, r²SCAN DFPT Γ-point phonons, permittivity and Born charges with their ground state (7 atoms, 5×5×5 k-mesh, further k-points of its own for the field's response): 15 s on 16 vCPUs (AMD EPYC).", "pydefect, finite-size charge corrections, 13 runs: 2 s each on 4 vCPUs, summing to 26 s.", "Its runs, timed or not, include those on the perfect crystal, and the semilocal search for the defect's structures."]}}